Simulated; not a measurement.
{"formula": "YCuMo2O8", "space_group": "P1", "property": "electric field gradients and quadrupole couplings", "method": {"name": "r²SCAN", "program": "dft", "known_error": "In our tests on 74 crystals, 83 quadrupole couplings of various elements lay typically 10% from the measured ones, and within 25% four times in five, though small ones can be far off."}, "notes": ["The gradients are for atoms at rest. Vzz is the tensor's principal value of largest size. A coupling is the size of eQVzz/h, for the isotope's tabulated quadrupole moment Q (Stone, IAEA, INDC(NDS)-0833, 2021). A site's number counts its element's sites in the structure's order.", "The remaining notes are on the crystal's structure and ground state.", "r²SCAN binds monovalent Cu in oxides too weakly against divalent Cu and the metal, by about 0.1 eV for each Cu atom in our test against measurement. So it makes Cu₂O unstable against CuO and Cu, though the real one is stable.", "r²SCAN puts Cu's and Ag's filled d levels too high, so such a compound's gap is typically 0.8 to 1.5 eV too narrow, and can close."], "caution": "Some of these results are doubtful; see the notes after them.", "values": {"sites": {"Y": {"Vzz_1e21_V_per_m2": 8.88, "asymmetry": 0.22}, "Cu": {"Vzz_1e21_V_per_m2": -7.19, "asymmetry": 0.38, "Vzz_axis": "towards a neighbouring O", "isotope": "63Cu", "quadrupole_coupling_size_MHz": 38.2, "highest_NQR_line_MHz": 19.6}, "Mo1": {"Vzz_1e21_V_per_m2": 11.6, "asymmetry": 0.64, "isotope": "95Mo", "quadrupole_coupling_size_MHz": 6.18, "highest_NQR_line_MHz": 1.74}, "Mo2": {"Vzz_1e21_V_per_m2": 11.6, "asymmetry": 0.62, "isotope": "95Mo", "quadrupole_coupling_size_MHz": 6.17, "highest_NQR_line_MHz": 1.74}, "O1": {"Vzz_1e21_V_per_m2": -1.21, "asymmetry": 0.42, "isotope": "17O", "quadrupole_coupling_size_MHz": 0.75, "highest_NQR_line_MHz": 0.218}, "O2": {"Vzz_1e21_V_per_m2": 2.96, "asymmetry": 0.64, "isotope": "17O", "quadrupole_coupling_size_MHz": 1.83, "highest_NQR_line_MHz": 0.514}, "O3": {"Vzz_1e21_V_per_m2": 4.36, "asymmetry": 0.6, "isotope": "17O", "quadrupole_coupling_size_MHz": 2.7, "highest_NQR_line_MHz": 0.763}, "O4": {"Vzz_1e21_V_per_m2": 1.95, "asymmetry": 1.0, "isotope": "17O", "quadrupole_coupling_size_MHz": 1.2, "highest_NQR_line_MHz": 0.319}, "O5": {"Vzz_1e21_V_per_m2": -2.2, "asymmetry": 0.79, "isotope": "17O", "quadrupole_coupling_size_MHz": 1.36, "highest_NQR_line_MHz": 0.373}, "O6": {"Vzz_1e21_V_per_m2": 4.77, "asymmetry": 0.42, "isotope": "17O", "quadrupole_coupling_size_MHz": 2.95, "highest_NQR_line_MHz": 0.858}, "O7": {"Vzz_1e21_V_per_m2": 2.93, "asymmetry": 0.64, "isotope": "17O", "quadrupole_coupling_size_MHz": 1.81, "highest_NQR_line_MHz": 0.508}, "O8": {"Vzz_1e21_V_per_m2": -2.15, "asymmetry": 0.58, "isotope": "17O", "quadrupole_coupling_size_MHz": 1.33, "highest_NQR_line_MHz": 0.378}}}, "structure": {"cell": {"a": 4.969, "b": 6.018, "c": 6.021, "alpha": 110.29, "beta": 92.6, "gamma": 112.93}, "sites": [["Y", "1a", 0, 0, 0], ["Cu", "1a", 0.4679, 0.9774, 0.4688], ["Mo", "1a", 0.238, 0.4697, 0.6744], ["Mo", "1a", 0.763, 0.5289, 0.328], ["O", "1a", -0.0016, 0.2527, 0.7883], ["O", "1a", 0.0394, 0.6957, 0.6719], ["O", "1a", 0.4473, 0.29, 0.5214], ["O", "1a", 0.4948, 0.2705, 0.0695], ["O", "1a", 0.5108, 0.7287, 0.9318], ["O", "1a", 0.5558, 0.7111, 0.4777], ["O", "1a", 0.9619, 0.3027, 0.3321], ["O", "1a", 1.0157, 0.7519, 0.2206]], "relaxed_in": "r²SCAN", "starting_structure": "a calculated one from the Alexandria database"}, "ground_state": {"method": "r²SCAN", "program": "dft", "energy_above_hull_meV_per_atom": 29, "magnetic_order": "none"}, "notes_on_the_results": {"notes": ["By Löwdin's projections, Cu's d orbitals hold 9.64 electrons, and dxy + dx²−y² − (dxz + dyz)/2 − dz² is +0.24, with z along the axis of Vzz. These counts move charge from anions to cations, so they compare only between sites with like neighbours, and to about 0.03 electron. A positive imbalance makes Vzz more positive, but uneven p orbitals, which aren't counted, often outweigh it.", "Where the asymmetry is near 1, Vzz's sign and axis say little.", "The remaining notes are on the crystal's structure and ground state.", "Another structure of this formula, in space group Pbca, lies 26 meV per atom below the crystal."]}, "run_times": {"this_property": ["r²SCAN single point with electric field gradients (12 atoms, 252 k-points): 13 s on 16 vCPUs (AMD EPYC).", "r²SCAN single point (12 atoms, 252 k-points): 19 s on 16 vCPUs (AMD EPYC).", "Together these used 8.5 vCPU-minutes."]}}